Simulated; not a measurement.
{"formula": "Ba2HfTiO6", "space_group": "P4mm", "property": "point defect", "of": {"defect": "Al on Hf's site"}, "method": {"name": "HSE06 supercell at one k-point, with the atoms held where r²SCAN left them after a search in PBEsol, and corrected for its size", "program": "VASP 6.6.1, with our DFT code for the band gap and the permittivities, and pydefect 0.10.1 for the correction", "known_error": "Only two deep acceptors' levels were checked, which were 0.06 and 0.13 eV deeper than measured; it binds localised holes less deeply than our study in r²SCAN, by up to 2 eV in the widest gaps."}, "notes": ["Charges from +1 to −1 were calculated, in a supercell of 80 atoms whose images lie 11.5 Å apart. There, at one mean-value k-point, away from Γ, VASP relaxed ten defect structures with PBEsol, and then, with r²SCAN, the best at each charge that the defect held. A relaxation stops, often at its first step in the second functional, once it is predicted to gain under 4 meV more in the first or 8 meV in the second, and that gain is counted. One that runs out of steps may have up to 50 meV left. The size correction (after Kumagai and Oba) uses a static permittivity of 24 to 56 by axis.", "VASP then ran HSE06 on three of the defect's structures and on the perfect cell, with the atoms held. Those are the states that were stable in r²SCAN or might become so, and the hybrid hasn't tested any other charge. The valence-band top is the perfect cell's highest level, moved by r²SCAN's step from its k-point to the true top, and the gap of 4.1 eV is HSE06's by our DFT code. These values leave out spin–orbit coupling, which hardly changes the ground state's gap.", "This Al has no valence electron left to give once the defect's charge is −1, so at +1 the further holes are on the host's atoms. Only the nearest neighbours are listed, so longer bonds may be left out.", "In such a compound of Ti, HSE06's gap may be too wide as well as too narrow, and the levels' depths err with it.", "The remaining notes are on the crystal's structure and ground state.", "The gap in r²SCAN is typically 20 to 30% too narrow, by our tests."], "caution": "Some of these results are doubtful; see the notes after them.", "structure": {"cell": {"a": 5.75, "c": 4.173}, "sites": [["Ba", "2c", 0.5, 0, 0], ["Hf", "1a", 0, 0, 0.4912], ["Ti", "1b", 0.5, 0.5, 0.529], ["O", "1a", 0, 0, 0.9874], ["O", "1b", 0.5, 0.5, 0.9613], ["O", "4d", 0.257, 0.257, 0.4826]], "relaxed_in": "r²SCAN", "starting_structure": "a calculated one, made by putting other elements into a structure from the Materials Project or the Crystallography Open Database and relaxing it with the learned potential PET-OMat"}, "values": {"host_band_gap_eV": 4.05, "stable_charges": [1, -1], "transition_levels": [{"charges": "+1/-1", "above_valence_band_eV": 0.68, "below_conduction_band_eV": 3.38}]}, "ground_state": {"method": "r²SCAN", "program": "our DFT code", "energy_above_hull_meV_per_atom": 2, "magnetic_order": "none"}, "notes_on_the_results": {"notes": ["As the Fermi level rises through the gap, the defect's charge goes from +1 to −1. (+1/−1) lies 0.68 eV above the valence-band top and 3.38 eV below the conduction-band bottom. It takes more than one electron at once (negative U), and there the charge 0 lies 0.21 eV higher.", "Counting from the valence-band top, the study from r²SCAN's energies, in the same gap, has (+1/0) unsettled at 0.37 eV; (0/−1) at 0.68 eV. That study's energy at a charge of 0 isn't plain r²SCAN's, whose self-interaction tends to spread a carrier. The trapped hole's energy is taken from its orbital, as calculated in the same structure without that carrier.", "At a charge of −1, it has 6 O at 1.99 to 2.04 Å, where Hf had 6 O at 2.07 to 2.10 Å. At a charge of +1, it has 6 O at 1.80 to 2.12 Å, where Hf had 6 O at 2.07 to 2.10 Å, and lies 0.4 Å off the site, and one O atom has moved 1.1 Å off its site, and two O have formed a bond of 1.55 Å.", "At a charge of +1, HSE06 leaves a force of 1.1 eV/Å, net of any in the perfect cell, on an atom, so that state might gain up to some tenths of an eV by relaxing. With self-interaction taken out, the study in r²SCAN traps a hole 0.68 eV from the valence-band top, at a charge of 0. Methods can differ by half an eV or more on such a carrier, even on one structure."]}, "run_times": {"this_property": ["Our DFT code, r²SCAN single point (10 atoms, 72 k-points): 6 s on 4 vCPUs (AMD EPYC 9R45).", "Our DFT code, HSE06 single point with band energies (10 atoms, 64 k-points, bands at 1 k-point): 40 s on 16 vCPUs (AMD EPYC).", "Our DFT code, r²SCAN single point with band energies (10 atoms, 175 k-points, bands at 4 k-points): 6 s on 4 vCPUs (AMD EPYC 9R45).", "Our DFT code, r²SCAN DFPT Γ-point phonons, permittivity and Born charges with their ground state (10 atoms, 175 k-points, further k-points of its own for the field's response): 68 s on 4 vCPUs (AMD EPYC 9R45).", "pydefect, finite-size charge corrections, 16 runs: 2 to 3 s each on 4 vCPUs, summing to 37 s.", "Its runs, timed or not, include those on the perfect crystal, and the semilocal search for the defect's structures."]}}